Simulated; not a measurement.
{"formula": "Ce3UO8", "space_group": "R-3m", "property": "plasma frequency and Fermi velocity", "method": {"name": "r²SCAN+U (U = 1 eV on Ce and 1 eV on uranium)", "program": "The DFT code and BoltzTraP2 26.3.1", "known_error": "In our tests on 28 metals, its plasma frequencies missed the measured ones by 13% in the median and were mostly too high, most of all in the magnets Fe and FeSn, at 1.7 and 2.6 times the measured."}, "notes": ["BoltzTraP2 interpolated the bands from 914 irreducible k-points. The sums over the Fermi surface are at 300 K, without spin–orbit coupling, averaged over magnetic domains. The plasma frequency is Drude's, unscreened. All electrons are taken to have one mean free path λ, which isn't calculated. Correlations that make electrons heavier are left out.", "In reality an actinide's 5f bands are much changed by spin–orbit coupling and by correlation, which are left out, so these figures are only a rough guide wherever those bands reach the Fermi level.", "These figures depend on the U, and this method can leave a real Mott insulator metallic.", "These are the figures of the magnetic order that is given, and can change much with that order.", "Where Ce's 4f states lie at the Fermi level, their correlation can make the real velocity and plasma frequency far lower.", "The remaining notes are on the crystal's structure and ground state.", "The ground state's moments on uranium are the spins alone, without the orbital moments that spin–orbit coupling brings. The real moments on uranium, and their order, may be quite different, or they may vanish.", "r²SCAN+U can choose the wrong magnetic order, or give one to a crystal that really has none."], "caution": "Some of these results are doubtful; see the notes after them.", "structure": {"cell": {"a": 3.891, "c": 37.265}, "sites": [["Ce", "3a", 0, 0, 0], ["Ce", "6c", 0, 0, 0.2502], ["U", "3b", 0, 0, 0.5], ["O", "6c", 0, 0, 0.0635], ["O", "6c", 0, 0, 0.1833], ["O", "6c", 0, 0, 0.3128], ["O", "6c", 0, 0, 0.4429]], "relaxed_in": "r²SCAN+U (U = 1 eV on Ce and 1 eV on uranium)", "starting_structure": "a calculated one from the Alexandria database"}, "values": {"plasma_frequency_eV": 0.74, "rms_fermi_velocity_1e5_m_per_s": 0.81, "resistivity_times_mean_free_path_1e-16_ohm_m2": 75.1, "lowest_plasma_frequency_eV": 0.17, "highest_plasma_frequency_eV": 0.9, "resistivity_times_mean_free_path_along_best_axis_1e-16_ohm_m2": 51.1, "resistivity_times_mean_free_path_along_worst_axis_1e-16_ohm_m2": null, "spin_polarisation_of_current_percent": 100}, "ground_state": {"method": "r²SCAN+U", "program": "dft", "energy_above_hull_meV_per_atom": 3, "magnetic_order": "ferromagnetic", "kind_of_order_is_decided_in_this_method": false}, "notes_on_the_results": {"notes": ["The plasma frequency is 0.90 eV in the ab plane and 0.17 along c, with a root mean square of 0.74.", "The resistivity times λ is 51.1 × 10⁻¹⁶ Ω m² in the ab plane and 1200 along c, with a harmonic mean of 75.1. A product of over 999 isn't given as a value, since it is only rough, and the k-mesh's noise can make it far too low.", "The mean plasma frequency is 0.74 eV for the majority spin and 0.00 eV for the minority spin, which add in squares. In these sums the two spins have 0.43 and 0.00 states per eV and atom. With one relaxation time, the current's spin polarisation is 100%, in favour of the majority spin.", "A plasma frequency under 0.2 eV may be mostly the k-mesh's noise.", "The remaining notes are on the crystal's structure and ground state.", "The magnetic order is undecided, since the lowest states are too close to rank with confidence.", "An order of the f orbitals strains the crystal by up to 0.7%, which is averaged out in the structure that is given.", "The crystal comes out as a metal with its U, which suits insulators: a U favours moments, and an order of charges or orbitals that would open a gap can be missed."]}, "run_times": {"this_property": ["r²SCAN+U single point with band energies, 6 runs (12 atoms, 676 k-points, spin-polarised): from 1.9 min (bands at 320 k-points) to 3.6 min (bands at 387 k-points) on 16 vCPUs (Intel Xeon), summing to 15 min.", "BoltzTraP2, band interpolation and Boltzmann transport, 3 runs (12 atoms, 11 bands): from 5 s (121 irreducible k-points) to 8 s (914 irreducible k-points) on 4 vCPUs (AMD EPYC), summing to 18 s.", "Together these used 4.1 vCPU-hours."]}}